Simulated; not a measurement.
{"formula": "Li5Au5Ge2", "space_group": "R-3m", "property": "orbital make-up of the electronic states", "method": {"name": "r²SCAN, with Löwdin's projections of the states", "program": "our DFT code", "known_error": "In our tests on 61 crystals, our DFT code and VASP agreed within 0.05 eV on a centre and 1 point on a share nine times in ten, but another choice of orbitals often changes a share by 10 to 60% of itself, and typically moves a centre by 0.1 eV, or by 0.3 for an early metal's d and 0.7 for a metal's p."}, "notes": ["Our DFT code projects the states on free atoms' orbitals, made orthogonal by Löwdin's method, and our own script averages over energy, so counts and shares are approximate.", "A shell's centre is the mean energy of the middle 80% of its filled states, over all its element's atoms, and its marks are the means around their 10% and 90% points. Its count includes its share of the bonds, so a formally empty shell has one too.", "Energies are from the Fermi level, and states are counted down to −12 eV, or −17 for Ge 4s and Ge 4p. A shell may have gaps between its marks, so its centre is a mean and needn't be a level. Weight in a distant band can pull a mark far out, and the centre too.", "Densities of states are of both spins, and are converged to about 5%, except beside narrow peaks and in dips. Those at the Fermi level are averaged over about 0.1 eV, so beside a steep edge they take in its tail.", "These states are calculated without spin–orbit coupling, which would split Au 5d."], "caution": "Some of these results are doubtful; see the notes after them.", "values": {"filled_shells": {"Au 5d": {"electrons_per_atom": 9.7, "centre_eV": -4.64, "lower_mark_eV": -5.8, "upper_mark_eV": -3.2}, "Ge 4s": {"electrons_per_atom": 1.6, "centre_eV": -8.93, "lower_mark_eV": -10.6, "upper_mark_eV": -2.3}, "Ge 4p": {"electrons_per_atom": 3.5, "centre_eV": -3.4, "lower_mark_eV": -6.3, "upper_mark_eV": -0.5}}, "states_at_the_fermi_level_per_eV_per_atom": 0.28, "mean_states_per_eV_per_atom_in_ranges_from_the_fermi_level": {"−1.5 to 0 eV": 0.26, "−0.3 to 0 eV": 0.33, "0 to 0.3 eV": 0.21, "0 to 1.5 eV": 0.2}, "shares_at_the_fermi_level_percent": {"Ge 4p": 41, "Au 5d": 12, "Ge 4s": 2, "the rest": 45}, "states_at_the_fermi_level_per_eV_per_atom_of_its_element": {"Au 5d": 0.081, "Ge 4s": 0.036, "Ge 4p": 0.67}}, "structure": {"cell": {"a": 4.425, "c": 35.105}, "sites": [["Li", "3a", 0, 0, 0], ["Li", "6c", 0, 0, 0.1965], ["Li", "6c", 0, 0, 0.2767], ["Au", "3b", 0, 0, 0.5], ["Au", "6c", 0, 0, 0.0975], ["Au", "6c", 0, 0, 0.353], ["Ge", "6c", 0, 0, 0.4279]], "relaxed_in": "r²SCAN", "starting_structure": "a calculated one from the Alexandria database"}, "ground_state": {"method": "r²SCAN", "program": "our DFT code", "energy_above_hull_meV_per_atom": 4, "magnetic_order": "none"}, "notes_on_the_results": {"notes": ["Within 1.5 eV of the Fermi level the density of states, per eV and atom and averaged over about 0.1 eV, is highest (0.35) at −0.20 eV. Within 1.5 eV of the Fermi level it is lowest (0.18) at +0.30 eV.", "The rest of the states lies in shells that aren't named, such as most elements' outer s, or in no orbital, as between the atoms. At the Fermi level it is so large that the named shells are a poor description. Most metals' empty p shells aren't projected on, so their neighbours' counts and shares take in part of that weight."]}, "run_times": {"this_property": ["Our DFT code, r²SCAN single point with density of states (12 atoms, 9×9×9 k-mesh, 17×17×17 k-mesh for the density of states): 71 s on 16 vCPUs (Intel Xeon)."]}}